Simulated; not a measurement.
{"formula": "AlI2Cl", "space_group": "Cm", "property": "effective masses", "method": {"name": "r²SCAN+rVV10 without spin–orbit coupling or phonons, as the bare bands' conductivity masses, averaged over each edge's carriers at 300 K", "program": "The DFT code and BoltzTraP2 26.3.1", "known_error": "In our tests against HSE06 with spin–orbit coupling, r²SCAN's mean masses were 8% off for the electrons of 12 semiconductors and 13% off for the holes of nine, which were mostly too light."}, "notes": ["A carrier's mass is the harmonic mean over directions.", "The distance to the next band is the least at one k-point, among the states within 0.1 eV of the edge.", "Spin–orbit coupling on its heavy atoms can change the masses markedly.", "Coordinates of k are in the reciprocal axes of the conventional cell.", "The remaining notes are on the crystal's structure and ground state.", "The gap of a halide in r²SCAN+rVV10 is typically 25 to 35% too narrow, by our tests."], "structure": {"cell": {"a": 13.761, "b": 4.05, "c": 5.896, "beta": 116.76}, "sites": [["Al", "2a", 0, 0, 0], ["I", "2a", 0.1726, 0, 0.967], ["I", "2a", 0.5007, 0, 0.2931], ["Cl", "2a", 0.853, 0, 0.6642]], "relaxed_in": "r²SCAN+rVV10", "starting_structure": "a calculated one from the Alexandria database"}, "values": {"electron_mass_mₑ": 0.5, "electron_masses_by_direction_mₑ": {"along b": 0.18, "at 4° from c": 3.6, "at 4° from the normal to the bc plane": 8.8}, "electron_density_of_states_mass_mₑ": 2.1, "effective_density_of_conduction_states_at_300_K_per_cm3": 7.7e+19, "conduction_bottom_at": "Γ", "distance_to_the_next_conduction_band_eV": 1.19, "hole_mass_mₑ": 1.0, "hole_masses_by_direction_mₑ": {"along b": 0.38, "at 21° from [10−1]": 5.8, "at 25° from the normal to the bc plane": 11}, "hole_density_of_states_mass_mₑ": 2.4, "effective_density_of_valence_states_at_300_K_per_cm3": 9.4e+19, "valence_top_at": "zone-boundary point k = (1, 0, 0)", "distance_to_the_next_valence_band_eV": 0.55}, "ground_state": {"method": "r²SCAN+rVV10", "program": "dft", "energy_above_hull_meV_per_atom": 55, "magnetic_order": "none"}, "run_times": {"this_property": ["r²SCAN+rVV10 single point with band energies, 2 runs (4 atoms, 64 k-points): 17 s (bands at 102 k-points) and 20 s (bands at 254 k-points) on 4 vCPUs (Intel Xeon).", "r²SCAN+rVV10 single point with band energies, 3 runs (4 atoms, 64 k-points): from 10 s (bands at 320 k-points) to 13 s (bands at 272 k-points) on 16 vCPUs (Intel Xeon), summing to 34 s.", "BoltzTraP2, band interpolation and Boltzmann transport (4 atoms, 2 bands, 600 irreducible k-points): 6 s on 4 vCPUs (AMD EPYC).", "Together these used 12 vCPU-minutes."]}}